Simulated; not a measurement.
{"formula": "CaZrV2O8", "space_group": "I-4m2", "property": "spin–orbit splittings at the band edges", "method": {"name": "r²SCAN with spin–orbit coupling", "program": "dft", "known_error": "In our tests on 11 semiconductors with no atom heavier than tellurium, r²SCAN's split-off energies were typically 5% under the measured ones (in Carrier and Wei, arXiv:cond-mat/0403409), while its gaps are usually too narrow, and its spin splittings have had only one test against measurement (Sakano et al., arXiv:1205.3005)."}, "notes": ["The bands, and so the gap, were made self-consistent with spin–orbit coupling, with no atom moved.", "Coordinates of k are in the reciprocal axes of the conventional cell.", "The remaining notes are on the crystal's structure and ground state.", "In our tests on thirteen oxides of pentavalent V, the gap in r²SCAN was from 13% narrower than the measured one to 30% wider, and more often wider."], "structure": {"cell": {"a": 7.011, "c": 6.143}, "sites": [["Ca", "2a", 0, 0, 0], ["Zr", "2c", 0, 0.5, 0.25], ["V", "2b", 0, 0, 0.5], ["V", "2d", 0, 0.5, 0.75], ["O", "8i", 0.1964, 0, 0.6649], ["O", "8i", 0.3219, 0, 0.0612]], "relaxed_in": "r²SCAN", "starting_structure": "a calculated one from the Materials Project"}, "values": {"r²SCAN_gap_without_the_coupling_eV": 2.89, "r²SCAN_gap_with_the_coupling_eV": 2.89, "valence_top_at": "near k = (0, 0, 0.17)", "conduction_bottom_at": "Γ", "valence_spin_splitting_meV": 0, "conduction_spin_splitting_meV": 0, "conduction_spin_splitting_coefficient_α_eV_Å": "under 0.05"}, "ground_state": {"method": "r²SCAN", "program": "dft", "energy_above_hull_meV_per_atom": 0, "magnetic_order": "none"}, "notes_on_the_results": {"notes": ["Without the coupling, neither edge is a threefold level that lies clear of the other bands, so no split-off energy is given.", "Spins at the valence edge: the band's two branches lie within 1 meV of each other. The edge lies 0.170 Å⁻¹ from Γ, where time reversal makes them meet, and 2.7 meV higher than the band there. That is more than the splitting, so the edge has been moved by something else, and no linear coefficient describes it.", "Spins at the conduction edge: the band's two branches lie within 1 meV of each other. Near Γ they have no splitting that is linear in k, or one with a coefficient under 0.05 eV Å. The fit gives about 0.011, which is too small to be resolved here."]}, "run_times": {"this_property": ["r²SCAN+SOC single point with band energies (12 atoms, 4×4×4 k-mesh, with a search for the band edges over many further k-points): 16 s on 16 vCPUs (AMD EPYC)."]}}